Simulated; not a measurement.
{"formula": "BaSr3Mg8", "space_group": "P3m1", "property": "plasma frequency and Fermi velocity", "method": {"name": "r²SCAN", "program": "The DFT code and BoltzTraP2 26.3.1", "known_error": "In our tests on 28 metals, its plasma frequencies missed the measured ones by 13% in the median and were mostly too high, most of all in the magnets Fe and FeSn, at 1.7 and 2.6 times the measured."}, "notes": ["BoltzTraP2 interpolated the bands from 1106 irreducible k-points. The sums over the Fermi surface are at 300 K, without spin–orbit coupling. The plasma frequency is Drude's, unscreened. All electrons are taken to have one mean free path λ, which isn't calculated. Correlations that make electrons heavier are left out."], "structure": {"cell": {"a": 6.514, "c": 10.475}, "sites": [["Ba", "1a", 0, 0, 0], ["Sr", "1a", 0, 0, 0.3843], ["Sr", "1b", "1/3", "2/3", 0.5025], ["Sr", "1b", "1/3", "2/3", 0.8808], ["Mg", "1c", "2/3", "1/3", 0.441], ["Mg", "1c", "2/3", "1/3", 0.9417], ["Mg", "3d", 0.5015, 0.4985, 0.1942], ["Mg", "3d", 0.8308, 0.1692, 0.6887]], "relaxed_in": "r²SCAN", "starting_structure": "a calculated one from the Alexandria database"}, "values": {"plasma_frequency_eV": 3.09, "rms_fermi_velocity_1e5_m_per_s": 4.19, "resistivity_times_mean_free_path_1e-16_ohm_m2": 23.5, "lowest_plasma_frequency_eV": 2.5, "highest_plasma_frequency_eV": 3.34, "resistivity_times_mean_free_path_along_best_axis_1e-16_ohm_m2": 20.3, "resistivity_times_mean_free_path_along_worst_axis_1e-16_ohm_m2": 34.5}, "ground_state": {"method": "r²SCAN", "program": "dft", "energy_above_hull_meV_per_atom": 4, "magnetic_order": "none"}, "notes_on_the_results": {"notes": ["The plasma frequency is 3.34 eV in the ab plane and 2.50 along c, with a root mean square of 3.09. On their own k-mesh, these sums have 0.67 states per eV and atom at the Fermi level.", "The resistivity times λ is 20.3 × 10⁻¹⁶ Ω m² in the ab plane and 34.5 along c, with a harmonic mean of 23.5."]}, "run_times": {"this_property": ["r²SCAN single point with band energies, 9 runs (12 atoms, 144 k-points): from 10 s (bands at 31 k-points) to 65 s (bands at 1,106 k-points) on 16 vCPUs (AMD EPYC), summing to 4.2 min.", "BoltzTraP2, band interpolation and Boltzmann transport, 5 runs (12 atoms): from 2 s (8 bands, 31 irreducible k-points) to 12 s (9 bands, 1,106 irreducible k-points) on 4 vCPUs (AMD EPYC), summing to 25 s.", "Together these used 69 vCPU-minutes."]}}